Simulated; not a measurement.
{"material": "amorphous Sn₅₇Ga₂₃Ge₂₀ oxide", "nominal_atomic_percent": {"Ga": 7.97, "Ge": 6.93, "O": 65.34, "Sn": 19.76}, "how_its_cells_were_made": "The learned potential PET-MAD-S 1.6 cooled 6 melts of about 101 atoms (starting temperature 3200 to 3500 K) at 70 to 76 K/ps, with its pressure corrected to DFT's, to 45% of their starting temperature, and then to 300 K in a few ps. VASP, in r²SCAN+rVV10 without spin, then relaxed each glass's atoms and volume at 0 K. Springs kept the hot anions from pairing. So fast a quench leaves more disorder than a real glass has, and the composition may really crystallise or unmix.", "cell": "Number 2 of 6. One cell's values scatter about the glass's.", "atoms_in_the_cell": {"Ga": 8, "Ge": 7, "O": 66, "Sn": 20}, "structure": {"method": "A learned potential's quench, last relaxed in r²SCAN+rVV10 by our DFT code.", "cubic_cell_side_angstrom": 10.717, "positions_angstrom": {"Ga": [[2.47, 2.09, 8.24], [7.3, 8.33, 3.95], [1.95, 4.86, 9.78], [5.06, 6.07, 4.16], [3.87, 9.73, 7.75], [1.23, 8.69, 9.55], [4.44, 8.78, 5.07], [10.46, 7.68, 2.98]], "Ge": [[7.98, 0.99, 4.94], [0.15, 0.5, 2.13], [10.26, 0.37, 7.96], [0.29, 5.17, 7.12], [3.62, 4.86, 6.78], [1.78, 6.63, 4.69], [2.89, 9.94, 0.8]], "O": [[2.99, 0.56, 10.35], [10.4, 3.74, 6.22], [9.32, 4.07, 2.28], [0.17, 0.34, 3.92], [6.8, 3.9, 2.54], [2.5, 4.73, 5.38], [4.19, 7.02, 2.16], [8.01, 7.61, 7.29], [7.54, 10.33, 10.26], [1.75, 4.64, 7.93], [7.98, 4.85, 6.14], [0.49, 7.12, 9.05], [9.2, 1.82, 8.65], [3.65, 0.79, 7.69], [2.99, 9.12, 6.28], [0.6, 2.19, 1.41], [4.26, 4.64, 3.28], [4.53, 10.04, 1.43], [3.58, 6.43, 7.49], [3.33, 5.97, 10.31], [9.09, 7.73, 4.39], [10.43, 9.31, 1.91], [1.93, 8.53, 0.56], [3.49, 7.07, 4.68], [5.31, 10.55, 5.58], [0.07, 10.16, 9.47], [5.62, 9.1, 3.52], [7.24, 2.5, 0.34], [4.68, 2.2, 4.85], [9.47, 1.26, 6.21], [4.75, 3.67, 0.06], [1.12, 3.34, 3.71], [0.89, 6.07, 3.19], [6.04, 5.9, 8.65], [5.39, 8.6, 7.81], [2.47, 4.09, 1.49], [3.79, 1.94, 2.5], [8.59, 8.01, 9.99], [6.86, 1.02, 3.38], [3.03, 8.74, 9.03], [7.49, 8.74, 1.98], [9.01, 2.13, 4.0], [6.18, 0.49, 8.23], [8.07, 9.93, 4.98], [6.11, 5.9, 0.77], [6.76, 6.56, 3.31], [5.69, 8.27, 10.26], [3.32, 9.97, 3.88], [3.91, 3.21, 7.42], [9.67, 5.05, 8.28], [0.57, 6.54, 6.06], [9.44, 6.79, 1.61], [2.22, 3.01, 9.8], [1.07, 8.3, 4.25], [5.19, 5.04, 5.84], [5.98, 7.54, 5.4], [6.96, 3.25, 8.48], [0.45, 5.1, 0.14], [9.16, 0.7, 1.53], [7.13, 2.06, 6.11], [8.3, 5.02, 10.64], [0.26, 9.78, 6.55], [1.89, 0.19, 1.91], [0.89, 1.47, 7.61], [8.73, 9.99, 7.73], [2.08, 1.51, 5.26]], "Sn": [[7.16, 9.0, 8.73], [2.61, 2.11, 0.84], [0.53, 4.31, 2.03], [4.23, 5.17, 1.33], [4.89, 0.47, 3.56], [8.86, 9.42, 0.72], [5.23, 1.55, 6.69], [5.56, 8.28, 1.56], [8.0, 2.39, 2.22], [3.13, 3.15, 4.08], [6.67, 6.15, 6.73], [0.17, 2.14, 5.05], [7.4, 1.43, 9.44], [6.46, 4.4, 10.08], [4.41, 7.19, 9.11], [9.3, 8.76, 6.15], [7.84, 5.51, 1.97], [1.72, 10.13, 5.04], [9.71, 6.27, 10.03], [8.59, 3.28, 7.17]]}}, "density": {"method": "The volume that VASP's r²SCAN+rVV10 gave after the learned potential's quench.", "known_error": "It was 4% from the measured density (root mean square) in 45 oxide glasses and dense films.", "g_per_cm3": 6.07}, "thermal_conductivity": {"method": "Calculated by the harmonic theory of Allen and Feldman, in r²SCAN+rVV10 without spin, by our plane-wave PAW DFT code. That relaxed the cell's atoms again at its volume, to 0.003 eV/Å, and found its force constants by perturbation theory, at 500 eV and Γ. They were interpolated to 4×4×4 wavevectors, with the long-ranged forces of the Born charges. A mode's diffusivity sums its couplings to the others by the heat flux, and we gave that sum's delta function a Gaussian's standard deviation of 1.1 meV, which is four spacings of the lower half of the modes. The modes have Bose–Einstein statistics, and the structure is frozen at every temperature. Anharmonicity, the long free paths of sound waves, any electrons' heat and a film's interfaces are left out.", "known_error": "It usually reads low, and it failed its check on films. For about 55 bulk oxide glasses at room temperature, it gave a median 0.8 of the measured value, and 0.65 to 1.1 for eight in ten. About a quarter of those were measured as diffusivities, which we multiplied by our own heat capacities. For 19 oxide and nitride films the median was 0.8 too, but that range was 0.5 to 1.6, and it predicted the changes between one laboratory's films no better than assuming none. In–Zn and In–Ga–Zn oxides read 0.45 to 0.75, and no oxide of Hf or Zr could be checked. Other temperatures are nearly unchecked, and the cold values can be much lower still, as Si₃N₄'s was at 100 K.", "at_300_k_w_per_m_k": 0.854, "along_x_y_and_z_at_300_k_w_per_m_k": [0.91, 0.838, 0.814], "by_temperature_w_per_m_k": {"100 K": 0.451, "150 K": 0.608, "200 K": 0.72, "250 K": 0.798, "300 K": 0.854, "400 K": 0.924, "500 K": 0.963, "600 K": 0.986}}, "dielectric_response": {"method": "Perturbation theory in r²SCAN+rVV10 by our DFT code, on a shifted 2×2×2 mesh, with the ions' part from the harmonic modes at Γ. One soft mode can dominate that part in a cell.", "known_error": "These weren't themselves checked against measurements. In 356 oxide cells both constants were a median 2% above those of a method in VASP, whose static constant erred by about 25% against measured oxides. That one was 1.6 to 1.8 times too high for five of nine films with much La or Zr, and only 0.4 to 0.6 of the four highest measured constants, those of Nb₂O₅, SrTa₂O₆, LaLuO₃ and a bismuth borate.", "electronic_dielectric_constant": 4.06, "static_dielectric_constant": 18.2, "mean_born_charges_e": {"Ga": 3.19, "Ge": 3.72, "O": -2.03, "Sn": 4.13}}, "run_times": ["r²SCAN+rVV10 relaxation, perturbation theory with a field and Allen–Feldman sums in our DFT code (101 atoms): 692 s on 16 vCPUs (AMD EPYC)."]}